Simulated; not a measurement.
{"formula": "Ca3ScTa3N8", "space_group": "R-3m", "property": "effective masses", "method": {"name": "r²SCAN without spin–orbit coupling or phonons, as the bare bands' conductivity masses, averaged over each edge's carriers at 300 K", "program": "The DFT code and BoltzTraP2 26.3.1"}, "notes": ["A carrier's mass is the harmonic mean over directions.", "The distance to the next band is the least at one k-point, among the states within 0.1 eV of the edge.", "Spin–orbit coupling on its heavy atoms can change the masses markedly."], "caution": "Some of these results are doubtful; see the notes after them.", "structure": {"cell": {"a": 6.303, "c": 16.726}, "sites": [["Ca", "9d", 0.5, 0, 0.5], ["Sc", "3a", 0, 0, 0], ["Ta", "9e", 0.5, 0, 0], ["N", "6c", 0, 0, 0.2623], ["N", "18h", 0.1609, 0.8391, 0.6007]], "relaxed_in": "r²SCAN", "starting_structure": "a calculated one from the Alexandria database"}, "values": {"electron_mass_mₑ": 0.3, "electron_masses_by_direction_mₑ": {"in the ab plane": 0.3, "along c": 0.31}, "electron_density_of_states_mass_mₑ": 0.29, "effective_density_of_conduction_states_at_300_K_per_cm3": 3.8e+18, "conduction_bottom_at": "Γ", "distance_to_the_next_conduction_band_eV": 0.54, "hole_mass_mₑ": 0.54, "hole_masses_by_direction_mₑ": {"in the ab plane": 0.38, "along c": 3.3}, "hole_density_of_states_mass_mₑ": 1.2, "effective_density_of_valence_states_at_300_K_per_cm3": 3.1e+19, "valence_top_at": "Γ", "distance_to_the_next_valence_band_eV": 0.0}, "ground_state": {"method": "r²SCAN", "program": "dft", "energy_above_hull_meV_per_atom": 83, "magnetic_order": "none"}, "notes_on_the_results": {"notes": ["Two bands meet at the valence top, to within 5 meV.", "The gap of these bands, 0.12 eV, is well under HSE06's with spin–orbit coupling, 0.64, so a light band's mass is probably too light.", "The remaining notes are on the crystal's structure and ground state.", "In r²SCAN, a gap as narrow as this crystal's is often half the real one, or less."], "on_the_method": {"known_error": "These bands' gap is far from HSE06's, which our tests don't cover, and a light band's mass can then be off by a factor of two or more."}}, "run_times": {"this_property": ["r²SCAN single point with band energies (15 atoms, 5×5×5 k-mesh, bands at 40 k-points): 15 s on 4 vCPUs (AMD EPYC).", "r²SCAN single point with band energies, 5 runs (15 atoms, 5×5×5 k-mesh): from 8 s (bands at 81 k-points) to 16 s (bands at 320 k-points) on 16 vCPUs (AMD EPYC), summing to 53 s.", "BoltzTraP2, band interpolation and Boltzmann transport (15 atoms, 4 bands, 500 irreducible k-points): 21 s on 4 vCPUs (Intel Xeon).", "Together these used 17 vCPU-minutes."]}}